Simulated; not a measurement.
{"formula": "K2CuInCl6", "space_group": "Fm-3m", "property": "effective masses", "method": {"name": "r²SCAN+rVV10 without spin–orbit coupling or phonons, as the bare bands' conductivity masses, averaged over each edge's carriers at 300 K", "program": "The DFT code and BoltzTraP2 26.3.1"}, "notes": ["The distance to the next band is the least at one k-point, among the states within 0.1 eV of the edge.", "Spin–orbit coupling splits a degenerate valence top, and in our tests on nine cubic crystals made the holes' density-of-states mass 1.8 times lighter.", "The remaining notes are on the crystal's structure and ground state.", "r²SCAN binds monovalent Cu in halides too weakly against divalent Cu and the metal, by 0.3 to 0.5 eV for each Cu atom in our tests against measurement. So it makes the real CuCl, CuBr and CuI unstable, and halides with less Cu too stable.", "r²SCAN+rVV10 puts Cu's and Ag's filled d levels too high, so such a compound's gap is typically 1 to 2 eV too narrow, and can close."], "caution": "Some of these results are doubtful; see the notes after them.", "values": {"electron_mass_mₑ": 0.28, "electron_density_of_states_mass_mₑ": 0.28, "effective_density_of_conduction_states_at_300_K_per_cm3": 3.6e+18, "conduction_bottom_at": "Γ", "distance_to_the_next_conduction_band_eV": 3.6, "hole_mass_mₑ": 1.2, "hole_density_of_states_mass_mₑ": 6.7, "effective_density_of_valence_states_at_300_K_per_cm3": 4.4e+20, "valence_top_at": "Γ", "distance_to_the_next_valence_band_eV": 0.0}, "structure": {"cell": {"a": 9.966}, "sites": [["K", "8c", 0.25, 0.25, 0.25], ["Cu", "4a", 0, 0, 0], ["In", "4b", 0.5, 0.5, 0.5], ["Cl", "24e", 0.2467, 0, 0]], "relaxed_in": "r²SCAN+rVV10", "starting_structure": "a calculated one from the Open Quantum Materials Database"}, "ground_state": {"method": "r²SCAN+rVV10", "program": "dft", "energy_above_hull_meV_per_atom": 36, "magnetic_order": "none"}, "notes_on_the_results": {"notes": ["Two bands meet at the valence top, to within 5 meV.", "The gap of these bands, 0.12 eV, is well under HSE06's with spin–orbit coupling, 1.25, so a light band's mass is probably too light."], "on_the_method": {"known_error": "These bands' gap is far from HSE06's, which our tests don't cover, and a light band's mass can then be off by a factor of two or more."}}, "run_times": {"this_property": ["r²SCAN+rVV10 single point with band energies, 2 runs (10 atoms, 5×5×5 k-mesh): 7 s (bands at 1 k-point) and 22 s (bands at 16 k-points) on 4 vCPUs (Intel Xeon).", "r²SCAN+rVV10 single point with band energies, 5 runs (10 atoms, 5×5×5 k-mesh): from 5 s (bands at 56 k-points) to 13 s (bands at 320 k-points) on 16 vCPUs (Intel Xeon), summing to 48 s.", "BoltzTraP2, band interpolation and Boltzmann transport (10 atoms, 3 bands, 300 irreducible k-points): 6 s on 4 vCPUs (Intel Xeon).", "Together these used 15 vCPU-minutes."]}}